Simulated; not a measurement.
{"formula": "Cd3BeS4", "space_group": "I-42m", "property": "Pockels effect", "method": {"name": "r²SCAN perturbation theory for χ⁽²⁾, the Raman tensors, the Born charges and the vibrations at Γ, in a clamped cell at 0 K and at low optical frequency", "program": "The DFT code, with our own scripts for combining those by Veithen, Gonze and Ghosez's formula", "known_error": "In our tests on ten bulk crystals with gaps over 1.5 eV in r²SCAN, a main entry was typically 16% from the measured one and 0.6 to 1.3 times it, but three or four times off against films of AlN and GaN, and other entries were rougher."}, "notes": ["r is in Voigt's notation, with x, y and z along a, b and c. Symmetry gives the entries that aren't listed, and all change sign in the inverted crystal.", "Each largest value is over all polarisations of the light and directions of the field. The field's sense, which isn't given, is the one that makes r positive, and its parts' signs follow that.", "A field E changes the refractive index n by −n³rE/2.", "The remaining notes are on the crystal's structure and ground state.", "The gap in r²SCAN is typically 20 to 30% too narrow, by our tests."], "structure": {"cell": {"a": 5.634, "c": 11.119}, "sites": [["Cd", "2a", 0, 0, 0], ["Cd", "4d", 0, 0.5, 0.25], ["Be", "2b", 0, 0, 0.5], ["S", "8i", 0.2186, 0.2186, 0.3887]], "relaxed_in": "r²SCAN", "starting_structure": "a calculated one from the Alexandria database"}, "values": {"largest_r_pm_per_V": 2.83, "largest_n3r_pm_per_V": 35.9, "largest_n3r_over_the_permittivity_along_the_field_pm_per_V": 3.96, "of_the_largest_r": {"light_polarised": "at θ = 54° from z and φ = 45° from x", "field": "at θ = 56° from z and φ = 45° from x", "electrons_part_pm_per_V": 1.83, "ions_part_pm_per_V": 1.0, "clamped_permittivity_along_the_field": 9.07, "vibrations_that_give_most": [{"frequency_cm-1": 203, "part_pm_per_V": 0.7, "kinetic_energy": "61% on S and 33% on Cd"}, {"frequency_cm-1": 100, "part_pm_per_V": 0.28, "kinetic_energy": "89% on Cd"}, {"frequency_cm-1": 214, "part_pm_per_V": 0.25, "kinetic_energy": "59% on S and 37% on Cd"}]}, "r_pm_per_V": {"r41": 2.47, "r63": 2.43}, "electrons_parts_pm_per_V": {"r41": 1.6, "r63": 1.57}, "ions_parts_pm_per_V": {"r41": 0.87, "r63": 0.86}, "refractive_indices_for_light_polarised": {"across c": 2.337, "along c": 2.317}}, "ground_state": {"method": "r²SCAN", "program": "dft", "energy_above_hull_meV_per_atom": 32, "magnetic_order": "none"}, "notes_on_the_results": {"notes": ["The electrons' response keeps r²SCAN's own gap, which is about 2.1 eV on its k-mesh, though a mesh can miss the band edges. The cell is clamped, as above its acoustic resonances, so the part that a piezoelectric strain adds is left out.", "The product n³r is largest for about the same light and field as r.", "The ratio of n³r to the clamped permittivity along the field is largest for about the same light and field as r."]}, "run_times": {"this_property": ["r²SCAN DFPT Raman tensors and χ⁽²⁾ with their ground state (8 atoms, 4×4×4 k-mesh, 9×9×9 k-mesh for the density and further k-points of its own for the field's response): 2.1 min on 16 vCPUs (AMD EPYC).", "r²SCAN DFPT Γ-point phonons, permittivity and Born charges with their ground state (8 atoms, 5×5×5 k-mesh, further k-points of its own for the field's response): 28 s on 16 vCPUs (AMD EPYC).", "Together these used 41 vCPU-minutes."]}}